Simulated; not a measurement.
{"formula": "LaTa3O9", "space_group": "Pnma", "property": "point defect", "of": {"defect": "La on Ta's site", "site": ["Ta", "8d", 0.2188, 0.0022, 0.2836]}, "method": {"name": "HSE06 supercell at one k-point, with the atoms held where r²SCAN left them after a search in PBEsol, and corrected for its size", "program": "VASP 6.6.1, with our DFT code for the band gap and the permittivities, and pydefect 0.10.1 for the correction", "known_error": "This sort of defect wasn't checked systematically, but donors' levels deeper than 0.1 eV were 0.3 eV from measured ones on average, and anion vacancies' 0.5 eV."}, "notes": ["Charges from +2 to −2 were calculated, in a supercell of 104 atoms whose images lie 10.1 Å apart. There, at one mean-value k-point, away from Γ, VASP relaxed 19 defect structures with PBEsol, and then, with r²SCAN, the best at each charge that the defect held. A relaxation stops, often at its first step in the second functional, once it is predicted to gain under 4 meV more in the first or 8 meV in the second, and that gain is counted. One that runs out of steps may have up to 50 meV left. The size correction (after Kumagai and Oba) uses a static permittivity taken as 30 to over 200 by axis. In our DFT code's perturbation theory with r²SCAN a polar vibration is too near zero in frequency to fix the permittivity, and that vibration is taken as real and very soft. Of two sites it is on the one that is lowest at a charge of −2, by 0.73 eV in PBEsol. Its other charges were started only there, and on another site its levels may differ.", "Where La has a partly filled d or f shell, its levels are less sure, since its structures and spins come from semilocal functionals, and a hybrid too can misplace such a shell.", "This La has no valence electron left to give once the defect's charge is −2, so at +2 the further holes are on the host's atoms. Only the nearest neighbours are listed, so longer bonds may be left out.", "In such a compound of Ta, HSE06's gap may be too wide as well as too narrow, and the levels' depths err with it.", "The remaining notes are on the crystal's structure and ground state.", "In a wide-gap oxide of Ti, V, Nb, Ta, Mo or W, the gap in r²SCAN is typically 0 to 15% below the measured edge of absorption, by our tests."], "caution": "Some of these results are doubtful; see the notes after them.", "values": {"host_band_gap_eV": 4.29, "stable_charges": [2, -2], "transition_levels": [{"charges": "+2/-2", "above_valence_band_eV": 1.22, "below_conduction_band_eV": 3.07}]}, "structure": {"cell": {"a": 6.589, "b": 7.685, "c": 12.528}, "sites": [["La", "4c", 0.0486, 0.25, 0.5231], ["Ta", "4a", 0, 0, 0], ["Ta", "8d", 0.2188, 0.0022, 0.2836], ["O", "4c", 0.1918, 0.25, 0.3186], ["O", "4c", 0.2938, 0.25, 0.7959], ["O", "4c", 0.4364, 0.25, 0.5204], ["O", "8d", 0.0271, 0.0327, 0.1565], ["O", "8d", 0.0899, 0.017, 0.6657], ["O", "8d", 0.2165, 0.5278, 0.4568]], "relaxed_in": "r²SCAN", "starting_structure": "a measured one from the Crystallography Open Database"}, "ground_state": {"method": "r²SCAN", "program": "our DFT code", "energy_above_hull_meV_per_atom": 0, "magnetic_order": "none"}, "notes_on_the_results": {"notes": ["VASP then ran HSE06 on six of the defect's structures and on the perfect cell, with the atoms held. Those are the states that were stable in r²SCAN or might become so, with any other spin that lay lowest in PBEsol but that neither of the two could hold, and the hybrid hasn't tested any other charge. The valence-band top is the perfect cell's highest level, moved by r²SCAN's step from its k-point to the true top, and the gap of 4.3 eV is HSE06's by our DFT code. These values leave out spin–orbit coupling, which narrows the ground state's gap by 0.03 eV.", "As the Fermi level rises through the gap, the defect's charge goes from +2 to −2. (+2/−2) lies 1.22 eV above the valence-band top and 3.07 eV below the conduction-band bottom. It takes more than one electron at once (negative U), and there the charge +1 lies 0.37 eV higher, 0 lies 0.58 eV higher and −1 lies 0.39 eV higher.", "Counting from the valence-band top, the study from r²SCAN's energies, in the same gap, has (+2/−2) at 1.16 eV.", "At a charge of −2, it has 7 O at 2.27 to 2.47 Å, where Ta had 7 O at 1.95 to 2.18 Å. At a charge of +2, it has 7 O at 2.24 to 2.53 Å, where Ta had 7 O at 1.95 to 2.18 Å, and lies 0.4 Å off the site, and one O atom has moved 1.2 Å off its site, and two O have formed a bond of 1.48 Å.", "At a charge of +1, HSE06 leaves a force of 1.1 eV/Å, net of any in the perfect cell, on an atom of a localised state that misses being stable by 0.37 eV, so that state might gain up to some tenths of an eV by relaxing.", "Another form of this crystal is 4 meV per atom lower, so this one may be unstable to a distortion that this supercell can't hold."]}, "run_times": {"this_property": ["Our DFT code, r²SCAN single point (52 atoms, 18 k-points): 13 s on 16 vCPUs (AMD EPYC).", "Our DFT code, HSE06 single point (52 atoms, 8 k-points): 3.9 min on 16 vCPUs (AMD EPYC).", "Our DFT code, r²SCAN single point with band energies (52 atoms, 32 k-points, bands at 4 k-points): 14 s on 16 vCPUs (AMD EPYC).", "Our DFT code, r²SCAN DFPT Γ-point phonons, permittivity and Born charges with their ground state (52 atoms, 18 k-points, further k-points of its own for the field's response): 5.3 min on 16 vCPUs (AMD EPYC).", "Our DFT code, r²SCAN DFPT Γ-point phonons with their ground state (52 atoms, 72 k-points): 11 min on 16 vCPUs (AMD EPYC).", "pydefect, finite-size charge corrections, 32 runs: 2 to 17 s each on 4 vCPUs (AMD EPYC), summing to 2.4 min.", "Its runs, timed or not, include those on the perfect crystal, and the semilocal search for the defect's structures."]}}